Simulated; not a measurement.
{"formula": "Mg4NiRh3", "space_group": "R-3m", "property": "relaxed structure and formation energy", "method": {"name": "r²SCAN", "program": "dft", "known_error": "On alloys and other crystals with few anions or none in our tests, it missed measured formation enthalpies by 0.05 eV per atom and volumes by 1.5% on average. Its competing phases and elements may have used one too. Put on one zero, their energies agreed within 0.13 meV per atom in nine of ten, but about one magnetic run in fifty ended in another state."}, "notes": ["A learned potential took the relaxation's first steps, and DFT finished it. No distortion of lower symmetry was looked for, except any that an order of spins or orbitals brings, so the crystal may be unstable against one.", "The hull is built from a list of measured and predicted phases of these elements, in the same method. Most of those were relaxed by a learned potential and then loosely by DFT, which in a few left the potential's cell as it was.", "In our tests the cohesive energies of 22 transition metals missed by 0.4 eV per atom on average, and a compound carries its elements' errors in proportion.", "The states at the Fermi level are averaged over about 0.1 eV.", "A label such as Mg1 counts that element's sites, in the structure's order.", "The formation energy is relative to hcp Mg, ferromagnetic fcc Ni and fcc Rh.", "Our list of phases has no other structure of this formula, so none was compared."], "structure": {"cell": {"a": 4.342, "c": 21.281}, "sites": [["Mg", "6c", 0, 0, 0.1251], ["Mg", "6c", 0, 0, 0.3751], ["Ni", "3a", 0, 0, 0], ["Rh", "3b", 0, 0, 0.5], ["Rh", "6c", 0, 0, 0.2522]], "relaxed_in": "r²SCAN", "before_relaxation": {"source": "a calculated one from the Alexandria database", "space_group": "R-3m", "cell": {"a": 4.392, "c": 21.511}, "sites": [["Mg", "6c", 0, 0, 0.1251], ["Mg", "6c", 0, 0, 0.3751], ["Ni", "3a", 0, 0, 0], ["Rh", "3b", 0, 0, 0.5], ["Rh", "6c", 0, 0, 0.2523]]}}, "values": {"formation_energy_eV_per_atom": -0.396, "energy_above_hull_meV_per_atom": 9, "cohesive_energy_eV_per_atom": 3.87, "band_gap_eV": 0.0, "states_at_fermi_level_per_eV_per_atom": 0.45, "unenhanced_sommerfeld_coefficient_mJ_per_K2_per_mol_of_atoms": 1.07, "density_g_per_cm3": 6.66, "volume_Å3_per_atom": 14.48, "magnetic_order": "none", "dimensions_of_bonding": 3, "is_polar": false, "nearest_neighbours_Å": {"Mg–Rh": 2.62, "Mg–Ni": 2.66}, "neighbours": {"Mg1": "7 Rh (3 at 2.66, 3 at 2.68 and 1 at 2.71 Å), 1 Ni at 2.66 Å and 6 Mg at 3.07 Å", "Mg2": "5 Rh (1 at 2.62, 3 at 2.64 and 1 at 2.66 Å), 3 Ni at 2.66 Å and 6 Mg at 3.07 Å", "Ni": "8 Mg at 2.66 Å and 6 Rh at 3.04 Å", "Rh1": "8 Mg at 2.66 Å and 6 Rh at 3.10 Å", "Rh2": "8 Mg at 2.62 to 2.71 Å, 3 Ni at 3.04 Å and 3 Rh at 3.10 Å"}, "lowest_mixture_of_other_formulas": [{"formula": "MgRh", "space_group": "Pm-3m", "share_of_atoms": 0.5, "formation_energy_eV_per_atom": -0.467, "structure_is_from": "the Materials Project"}, {"formula": "Mg3Rh2", "space_group": "I4/mmm", "share_of_atoms": 0.312, "formation_energy_eV_per_atom": -0.446, "structure_is_by_analogy": true}, {"formula": "MgNi2", "space_group": "P6_3/mmc", "share_of_atoms": 0.188, "formation_energy_eV_per_atom": -0.167, "structure_is_from": "the Materials Project"}], "energy_above_that_mixture_meV_per_atom": 9}, "notes_on_the_results": {"notes": ["The relaxed crystal is itself among the listed phases, one from Alexandria.", "No lower state came from starting with parallel or opposed spins. The first, coarse run had moments, which died in the relaxation."]}, "run_times": {"relaxation_and_ground_state": ["The learned potential PET-OMat, first guess at the structure, which DFT may not use (8 atoms): 10 s on 4 vCPUs (AMD EPYC).", "r²SCAN single point, 7 runs: from 7 s (8 atoms, 256 k-points, light settings) to 21 s (16 atoms, 128 k-points, spin-polarised, light settings) on 4 vCPUs (AMD EPYC), summing to 90 s.", "r²SCAN single point, 2 runs (16 atoms, 128 k-points, spin-polarised, light settings): 15 to 20 s each on 16 vCPUs (AMD EPYC).", "r²SCAN relaxation, 2 runs (8 atoms, 392 k-points, spin-polarised, 5 steps): 8 to 12 s each on 16 vCPUs (AMD EPYC).", "r²SCAN single point with band energies (8 atoms, 500 k-points, bands at 213 k-points): 9 s on 16 vCPUs (AMD EPYC).", "Together these used 24 vCPU-minutes."]}}